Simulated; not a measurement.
{"formula": "Tl3NiMn2F9", "space_group": "P-3m1", "property": "refractive index and optical absorption", "method": {"name": "r²SCAN+U by independent particles, moved to HSE06's gap, without excitons, local fields, phonons or spin–orbit coupling", "program": "dft", "known_error": "We have no test on magnets, and in our tests on 54 other crystals with direct gaps over 1.2 eV, it missed the refractive index measured below the gap by 3% on average."}, "notes": ["In a magnet one shift for all transitions is crude, and those within an ion's own shell, which colour many such crystals, are missing. If p, d or f levels of Tl form a band edge, spin–orbit coupling mixes them, which can brighten a weak or forbidden transition, though not one that parity forbids, and can shrink the spread between polarisations.", "Spin–orbit coupling, which is left out, narrows the band gap by an estimated 0.14 eV, and may move the onsets by as much.", "The onsets share the error of HSE06's gap. In our tests on 44 magnetic insulators of 3d metals, HSE06 missed the measured gap, mostly an edge of absorption, by 0.7 eV on average, and was usually too wide.", "The remaining notes are on the crystal's structure and ground state.", "In our tests on five chlorides and bromides, the gap in r²SCAN with a U was up to 1.5 eV too narrow. We have tested no fluoride, whose gap may be several eV too narrow.", "With spin–orbit coupling a gap in r²SCAN+U is usually too narrow, so it needn't be nearer the real one than the gap without.", "r²SCAN+U can choose the wrong magnetic order, or give one to a crystal that really has none."], "caution": "The crystal's structure or ground state is in some doubt; see the notes after the results.", "structure": {"cell": {"a": 5.92, "c": 7.257}, "sites": [["Tl", "1a", 0, 0, 0], ["Tl", "2d", "1/3", "2/3", 0.3356], ["Ni", "1b", 0, 0, 0.5], ["Mn", "2d", "1/3", "2/3", 0.8278], ["F", "3e", 0.5, 0, 0], ["F", "6i", 0.1624, 0.8376, 0.6607]], "relaxed_in": "r²SCAN+U (U = 2.4 eV on Ni and 1.7 eV on Mn)", "starting_structure": "a calculated one from the Alexandria database"}, "values": {"refractive_index_at_long_wavelengths": 1.8, "electronic_permittivity": 3.23, "refractive_index_at_589_nm": 1.83, "birefringence_at_long_wavelengths": 0.0, "birefringence_at_589_nm": 0.0, "abbe_number": 34, "onset_of_direct_absorption_at_1_per_μm_eV": 4.67, "onset_above_band_gap_eV": 0.12, "onset_of_direct_absorption_at_10_per_μm_eV": 5.16, "direct_absorption_at_589_nm_per_μm": 0, "efficiency_of_an_ideal_solar_cell_0.5_μm_thick_by_direct_absorption_percent": 0.0}, "ground_state": {"method": "r²SCAN+U", "program": "dft", "energy_above_hull_meV_per_atom": 0, "magnetic_order": "antiferromagnetic"}, "notes_on_the_results": {"notes": ["Every transition is moved up by 1.03 eV, which makes the least direct gap 4.55 eV, as in HSE06. That is also its band gap.", "The transition across r²SCAN+U's least direct gap is weak: its Kane energy 2|p|²/m is 0.04 eV, as a mean over polarisations (0.05 across c and 0.00 along c). The first transition at that point whose mean Kane energy is 1 eV or more lies 0.95 eV higher.", "Some polarisation reaches 1 per μm at 4.64 eV, and at 4.87 eV all of them do, a spread of 0.23 eV. By axis, it is first reached at 4.64 eV across c and 4.87 eV along c.", "Up to 12 eV, the mean ε₂, smoothed by 0.1 eV, has 5 peaks, of which the lowest in energy and the most prominent are 1.1 at 5.2 eV, 4.1 at 8.1 eV, 4.8 at 9.2 eV and 4.8 at 9.8 eV.", "The remaining notes are on the crystal's structure and ground state.", "The ground state's band edges weren't searched for again with spin–orbit coupling, so its gap with that may be too wide."]}, "run_times": {"this_property": ["HSE06 single point with band energies (30 atoms, 36 k-points, bands at 4 k-points, spin-polarised): 4.7 min on 32 vCPUs (Intel Xeon).", "r²SCAN+U single point with independent-particle optics (30 atoms, 144 k-points, 273 bands, k·p interpolation between the k-points, spin-polarised): 3.6 min on 16 vCPUs (Intel Xeon).", "r²SCAN+U single point with independent-particle optics (30 atoms, 144 k-points, 1 k-point for the optics, 83 empty bands, spin-polarised): 86 s on 16 vCPUs (Intel Xeon).", "Together these used 3.8 vCPU-hours."]}}